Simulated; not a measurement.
{"material": "HfO2 with Y on 6.25% of the cation sites and W on 3.12% of the cation sites, stress-free", "wanted": "its permittivity, stiffness and piezoelectric constants", "series": ["Fluorite oxides with 2 Y on cation sites and 1 W on cation sites, in a cell of 32 formula units, stress-free: the host changes", "HfO2 with 2 X on cation sites and 1 W on cation sites, in a cell of 32 formula units, stress-free: the element X changes", "HfO2 with 2n Y on cation sites and n W on cation sites, in a cell of 32 formula units, stress-free: the number n changes"], "method": "Plane-wave PAW DFT in our DFT code, at 0 K, in a neutral periodic cell of 32 formula units, Hf29Y2WO64, with a smooth cutoff centred at 570 eV (510 in HSE06). Structures were searched with the learned potential PET-MAD, and relaxed on the forces of r²SCAN+rVV10. The cations are in one fixed quasi-random arrangement. The search for the tetragonal phase leans against forms in which Hf and Zr lose their eighth bond, so such a form can lie lower. The cell's edges are relaxed and its angles held, but for the monoclinic one. Values in r²SCAN, PBEsol, LDA and HSE06 are each relaxed again in that functional, on its own lattice. Gaps are between the last filled and the first empty level on four k-points that include Γ, after a search for lower electronic states. Optical permittivities and Born charges are by perturbation theory, on k-points that our DFT code refines. The ions' harmonic response, the stiffness and the Berry phases are by finite differences on the k-point (¼, ¼, ¼), and in HSE06 on those four points.", "definitions": "Permittivities are relative and at fixed strain, stiffnesses are at fixed field, and piezoelectric constants are the proper ones. All are those of one domain, with no part from moving walls, hopping defects or a change of phase. Axes 1, 2 and 3 are x, y and z, which lie along or near each cell's a, b and c. In the polar phase a is the long axis, and c points along the polarisation as counted from the fluorite structure. The tetragonal phase has a cell like the fluorite's, and its fourfold axis is that of its largest shift, which is usually a. d33f is along c, with the plane across it clamped. A mean is a third of the trace. The effective polar frequency is that at which one vibration with all the Born charges' strength would give the ions' part of the permittivity. The shifts are means along axis 3, for a field or a strain along it, and linearity is tested only there. Coordinations are Hoppe's effective ones.", "known_errors": ["Mean errors of r²SCAN+rVV10 against measurements at room temperature, with marks that were set beforehand: monoclinic and polar fluorites' static permittivity, 17% on 4 values (mark 25%); bulk yttria-stabilised zirconia's static permittivity, 21% on 4 values (mark 20%) and 44% on 1 change with doping, which misses; doped tetragonal and cubic films' static permittivity, 41% on 6 values (mark 25%), which misses; yttria-stabilised zirconia's optical permittivity, 9% on 1 value (mark 10%).", "For HfO2 and its alloys alone, the sizes were off by these amounts: static permittivity −31 to +145% (8 values).", "For ZrO2 and its alloys alone, the sizes were off by these amounts: static permittivity −11 to +27% (6 values); optical permittivity +9% (1 value).", "Laboratories differ by up to about half on these permittivities. Stiffnesses, piezoelectric constants, strained films and uncompensated vacancies weren't checked against measurements.", "Against denser k-meshes, in one or two doped cells, the semilocal permittivities, stiffnesses and e33 moved by 0.2% at most, and the shears' e by under 2%, but the one k-point splits tetragonal HfO2's two equal principal values by up to 6%.", "In 16 polar cells VASP, along our DFT code's patterns of shifts, differed on average by 2.9% in the ions' part of ε33, 3.7% in e33 and 0.6% in C33.", "In 3 doped hafnias, the standard deviation between two or three quasi-random arrangements was 0 to 2% in the monoclinic phase's mean static permittivity, 1 to 5% in the polar one's, 18 to 39% in the tetragonal one's and 7 to 43% in e33.", "In 5 doped zirconias, the standard deviation between two or three quasi-random arrangements was 0 to 1% in the monoclinic phase's mean static permittivity, 1 to 10% in the polar one's, 2 to 7% in the tetragonal one's and 3 to 32% in e33."], "doubts": ["Some of these results are doubtful; see the notes after them."], "phases": {"polar orthorhombic (Pca2₁)": {"mean_static_permittivity": {"r²SCAN+rVV10": 21.8, "r²SCAN": 22.6, "PBEsol": 23.2, "LDA": 21.8, "HSE06": 21.8}, "static_permittivity_11_22_33": {"r²SCAN+rVV10": [19.3, 23.9, 22.2], "r²SCAN": [19.8, 25.0, 23.1], "PBEsol": [20.6, 25.8, 23.1], "LDA": [19.5, 24.3, 21.6], "HSE06": [19.0, 23.9, 22.6]}, "mean_optical_permittivity": {"r²SCAN+rVV10": 4.77, "r²SCAN": 4.74, "PBEsol": 5.19, "LDA": 5.21, "HSE06": 4.44}, "e33_C_per_m2": {"r²SCAN+rVV10": -1.45, "r²SCAN": -1.36, "PBEsol": -1.38, "LDA": -1.5, "HSE06": -1.37}, "e31_C_per_m2": {"r²SCAN+rVV10": -1.73, "r²SCAN": -2.07, "PBEsol": -1.69, "LDA": -1.36, "HSE06": -2.15}, "e32_C_per_m2": {"r²SCAN+rVV10": -1.5, "r²SCAN": -1.55, "PBEsol": -1.45, "LDA": -1.38, "HSE06": -1.52}, "e15_C_per_m2": {"r²SCAN+rVV10": -0.23, "r²SCAN": -0.31, "PBEsol": -0.23, "LDA": -0.15, "HSE06": -0.33}, "e24_C_per_m2": {"r²SCAN+rVV10": 0.65, "r²SCAN": 0.63, "PBEsol": 0.69, "LDA": 0.73, "HSE06": 0.53}, "d33_pm_per_V": {"r²SCAN+rVV10": -2.2, "r²SCAN": -1.7, "PBEsol": -2.1, "LDA": -2.7, "HSE06": -1.7}, "d31_pm_per_V": {"r²SCAN+rVV10": -3.1, "r²SCAN": -4.7, "PBEsol": -3.2, "LDA": -1.7, "HSE06": -5.2}, "d32_pm_per_V": {"r²SCAN+rVV10": -1.9, "r²SCAN": -1.8, "PBEsol": -1.9, "LDA": -1.8, "HSE06": -1.6}, "d15_pm_per_V": {"r²SCAN+rVV10": -2.5, "r²SCAN": -3.5, "PBEsol": -2.6, "LDA": -1.5, "HSE06": -3.9}, "d24_pm_per_V": {"r²SCAN+rVV10": 6.9, "r²SCAN": 6.8, "PBEsol": 7.9, "LDA": 7.8, "HSE06": 5.6}, "d33f_pm_per_V": {"r²SCAN+rVV10": -3.73, "r²SCAN": -3.46, "PBEsol": -3.69, "LDA": -3.88, "HSE06": -3.44}, "C11_C22_C33_GPa": {"r²SCAN+rVV10": [386, 402, 392], "r²SCAN": [356, 398, 394], "PBEsol": [369, 384, 376], "LDA": [411, 405, 389], "HSE06": [346, 403, 399]}, "C23_C13_C12_GPa": {"r²SCAN+rVV10": [130, 114, 149], "r²SCAN": [128, 104, 135], "PBEsol": [127, 114, 144], "LDA": [137, 131, 166], "HSE06": [128, 99, 130]}, "C44_C55_C66_GPa": {"r²SCAN+rVV10": [95, 94, 134], "r²SCAN": [93, 87, 128], "PBEsol": [88, 87, 126], "LDA": [93, 97, 137], "HSE06": [95, 84, 126]}, "Hill_bulk_and_shear_moduli_GPa": {"r²SCAN+rVV10": [218, 115], "r²SCAN": [208, 111], "PBEsol": [211, 108], "LDA": [230, 115], "HSE06": [205, 112]}, "gap_eV": {"r²SCAN+rVV10": 2.87, "r²SCAN": 2.9, "PBEsol": 2.52, "LDA": 2.49, "HSE06": 4.1}, "lattice_constants_A": {"r²SCAN+rVV10": [5.244, 5.033, 5.059], "r²SCAN": [5.26, 5.046, 5.074], "PBEsol": [5.24, 5.033, 5.057], "LDA": [5.193, 4.992, 5.012], "HSE06": [5.259, 5.049, 5.076]}, "what_explains_them_in_r²SCAN+rVV10": {"volume_per_cation_site_A3": 33.38, "density_g_per_cm3": 10.201, "by_element": {"Y": {"coordination": 6.7, "bond_A": 2.257, "bader_charge_e": 2.25, "mean_born_charge_e": 4.01, "shift_against_O_pm_per_MV_per_cm": 0.8, "shift_against_O_pm_per_percent_of_strain": -1.6}, "Hf": {"coordination": 6.7, "bond_A": 2.131, "bader_charge_e": 2.73, "mean_born_charge_e": 5.22, "shift_against_O_pm_per_MV_per_cm": 0.71, "shift_against_O_pm_per_percent_of_strain": -1.03}, "W": {"coordination": 6.3, "bond_A": 1.97, "bader_charge_e": 3.14, "mean_born_charge_e": 6.62, "shift_against_O_pm_per_MV_per_cm": 0.65, "shift_against_O_pm_per_percent_of_strain": -1.07}, "O": {"coordination": 3.3, "bond_A": 2.126, "bader_charge_e": -1.36, "mean_born_charge_e": -2.59}}, "largest_shear_stress_that_the_held_shape_leaves_GPa": 0.5, "anions'_mean_polar_shift_A": 0.284, "effective_polar_frequency_per_cm": 304, "ions'_part_of_the_permittivity_33": {"linear": 17.5, "between fields of ±1 MV/cm": 17.5}, "with_the_ions_clamped": {"e33_C_per_m2": 0.62, "C33_GPa": 449}, "ions'_part_of_e33_C_per_m2": {"linear": -2.07, "between strains of ±0.5%": -2.07}}}, "tetragonal (P4₂/nmc)": {"mean_static_permittivity": {"r²SCAN+rVV10": 47.2, "r²SCAN": 56.5, "PBEsol": 32.4, "LDA": 29.2, "HSE06": 45.0}, "static_permittivity's_principal_values": {"r²SCAN+rVV10": [20.3, 56.6, 64.7], "r²SCAN": [20.1, 55.4, 94.1], "PBEsol": [25.3, 35.1, 36.7], "LDA": [27.2, 28.5, 31.9], "HSE06": [20.2, 46.4, 68.5]}, "mean_optical_permittivity": {"r²SCAN+rVV10": 4.75, "r²SCAN": 4.72, "PBEsol": 5.21, "LDA": 5.25, "HSE06": 4.43}, "Hill_bulk_and_shear_moduli_GPa": {"r²SCAN+rVV10": [165, 54]}, "gap_eV": {"r²SCAN+rVV10": 3.29, "r²SCAN": 3.29, "PBEsol": 2.92, "LDA": 2.85, "HSE06": 4.5}, "lattice_constants_A": {"r²SCAN+rVV10": [5.191, 5.077, 5.068], "r²SCAN": [5.223, 5.086, 5.081], "PBEsol": [5.182, 5.075, 5.066], "LDA": [5.068, 5.063, 5.044], "HSE06": [5.214, 5.087, 5.082]}, "share_of_Hf_and_Zr_with_eight_bonds_of_those_that_vacancies_allow": {"r²SCAN+rVV10": 0.76, "r²SCAN": 0.66, "PBEsol": 0.34, "LDA": 0.38, "HSE06": 0.55}, "what_explains_them_in_r²SCAN+rVV10": {"volume_per_cation_site_A3": 33.39, "density_g_per_cm3": 10.197, "by_element": {"Y": {"coordination": 7.8, "bond_A": 2.309, "bader_charge_e": 2.26, "mean_born_charge_e": 3.99, "shift_against_O_pm_per_MV_per_cm": 2.69}, "Hf": {"coordination": 6.6, "bond_A": 2.134, "bader_charge_e": 2.74, "mean_born_charge_e": 5.27, "shift_against_O_pm_per_MV_per_cm": 2.4}, "W": {"coordination": 4.3, "bond_A": 1.833, "bader_charge_e": 3.1, "mean_born_charge_e": 6.22, "shift_against_O_pm_per_MV_per_cm": 1.31}, "O": {"coordination": 3.2, "bond_A": 2.124, "bader_charge_e": -1.36, "mean_born_charge_e": -2.61}}, "largest_shear_stress_that_the_held_shape_leaves_GPa": 0.3, "anions'_mean_tetragonal_shift_along_a_b_c_A": [0.26, 0.08, 0.0], "effective_polar_frequency_per_cm": 192, "ions'_part_of_the_permittivity_33": {"linear": 56.7, "between fields of ±1 MV/cm": 56.5}}}, "monoclinic (P2₁/c)": {"mean_static_permittivity": {"r²SCAN+rVV10": 17.9, "r²SCAN": 18.4, "PBEsol": 18.9, "LDA": 18.0, "HSE06": 17.7}, "static_permittivity's_principal_values": {"r²SCAN+rVV10": [14.5, 18.8, 20.6], "r²SCAN": [14.9, 19.1, 21.1], "PBEsol": [15.3, 19.6, 21.8], "LDA": [14.5, 18.8, 20.8], "HSE06": [14.6, 18.3, 20.3]}, "mean_optical_permittivity": {"r²SCAN+rVV10": 4.63, "r²SCAN": 4.59, "PBEsol": 5.01, "LDA": 5.05, "HSE06": 4.29}, "Hill_bulk_and_shear_moduli_GPa": {"r²SCAN+rVV10": [180, 99]}, "gap_eV": {"r²SCAN+rVV10": 2.8, "r²SCAN": 2.79, "PBEsol": 2.42, "LDA": 2.42, "HSE06": 3.94}, "lattice_constants_A": {"r²SCAN+rVV10": [5.27, 5.103, 5.197], "r²SCAN": [5.309, 5.128, 5.193], "PBEsol": [5.281, 5.11, 5.188], "LDA": [5.222, 5.061, 5.154], "HSE06": [5.318, 5.141, 5.183]}, "what_explains_them_in_r²SCAN+rVV10": {"angles_deg": [90.0, 90.0, 99.2], "volume_per_cation_site_A3": 34.5, "density_g_per_cm3": 9.871, "by_element": {"Y": {"coordination": 6.7, "bond_A": 2.246, "bader_charge_e": 2.24, "mean_born_charge_e": 3.95, "shift_against_O_pm_per_MV_per_cm": 0.45}, "Hf": {"coordination": 6.7, "bond_A": 2.126, "bader_charge_e": 2.72, "mean_born_charge_e": 5.16, "shift_against_O_pm_per_MV_per_cm": 0.52}, "W": {"coordination": 6.2, "bond_A": 1.967, "bader_charge_e": 3.13, "mean_born_charge_e": 6.59, "shift_against_O_pm_per_MV_per_cm": 0.52}, "O": {"coordination": 3.4, "bond_A": 2.125, "bader_charge_e": -1.35, "mean_born_charge_e": -2.56}}, "largest_shear_stress_that_the_held_shape_leaves_GPa": 0.7, "effective_polar_frequency_per_cm": 339, "ions'_part_of_the_permittivity_33": {"linear": 14.0, "between fields of ±1 MV/cm": 14.0}}}}, "changes": {"from": "HfO2, stress-free", "the polar phase's mean static permittivity": {"r²SCAN+rVV10": 0.9, "r²SCAN": 1.0, "PBEsol": 0.9, "LDA": 0.7, "HSE06": 1.0, "methods_agree_on_the_sign": "yes"}, "the polar phase's e33, in C/m²": {"r²SCAN+rVV10": -0.05, "r²SCAN": -0.09, "PBEsol": -0.04, "LDA": -0.03, "HSE06": -0.07, "methods_agree_on_the_sign": "yes"}, "the polar phase's d33 with its plane clamped, in pm/V": {"r²SCAN+rVV10": -0.31, "r²SCAN": -0.36, "PBEsol": -0.27, "LDA": -0.24, "HSE06": -0.33, "methods_agree_on_the_sign": "yes"}, "the tetragonal phase's mean static permittivity": {"r²SCAN+rVV10": -32.4, "r²SCAN": -65.6, "PBEsol": -53.0, "LDA": -27.0, "HSE06": -36.3, "methods_agree_on_the_sign": "yes"}, "the monoclinic phase's mean static permittivity": {"r²SCAN+rVV10": 0.6, "r²SCAN": 0.8, "PBEsol": 0.7, "LDA": 0.5, "HSE06": 0.7, "methods_agree_on_the_sign": "yes"}}, "r²SCAN+rVV10_structure_of_the_polar_phase": {"cell_A": [[10.487, 0.0, 0.0], [0.0, 10.067, 0.0], [0.0, 0.0, 10.117]], "fractional_positions": {"Y": "0.9874 0.9927 0.0004; 0.4872 0.4959 0.4979", "Hf": "0.9831 0.9911 0.4996; 0.0163 0.7583 0.7482; 0.0149 0.7586 0.2514; 0.9847 0.4912 0.0015; 0.9859 0.4903 0.4997; 0.0196 0.2558 0.7462; 0.0184 0.2586 0.2506; 0.7664 0.9904 0.7508; 0.7662 0.9907 0.2515; 0.7368 0.7612 0.0067; 0.7316 0.7623 0.5017; 0.7656 0.4898 0.2495; 0.7294 0.2551 0.0023; 0.7359 0.2559 0.4962; 0.4830 0.9900 0.9992; 0.4834 0.9947 0.4994; 0.5110 0.7616 0.7465; 0.5159 0.7601 0.2489; 0.4823 0.4929 0.0010; 0.5142 0.2571 0.7509; 0.5147 0.2592 0.2506; 0.2648 0.9898 0.7497; 0.2660 0.9907 0.2497; 0.2327 0.7574 0.9985; 0.2317 0.7587 0.4985; 0.2671 0.4898 0.7498; 0.2663 0.4917 0.2495; 0.2332 0.2599 0.0025; 0.2367 0.2598 0.4996", "W": "0.7676 0.4888 0.7514", "O": "0.8637 0.8447 0.8701; 0.8808 0.8545 0.6244; 0.8675 0.8561 0.3771; 0.8747 0.8469 0.1307; 0.9283 0.5790 0.8083; 0.8094 0.5843 0.5837; 0.9297 0.5905 0.3238; 0.8156 0.5874 0.0670; 0.8546 0.3626 0.8688; 0.8846 0.3589 0.6280; 0.8688 0.3551 0.3757; 0.8830 0.3550 0.1225; 0.9278 0.0944 0.8093; 0.8150 0.0886 0.5669; 0.9335 0.0902 0.3196; 0.8089 0.0928 0.0759; 0.6176 0.8835 0.8751; 0.6319 0.9045 0.6254; 0.6173 0.8932 0.3767; 0.6312 0.8977 0.1254; 0.6905 0.6393 0.8121; 0.5692 0.6754 0.5743; 0.6815 0.6569 0.3239; 0.5688 0.6613 0.0666; 0.6205 0.4010 0.8701; 0.6498 0.3944 0.6350; 0.6240 0.3888 0.3708; 0.6308 0.3947 0.1228; 0.6792 0.1568 0.8236; 0.5640 0.1681 0.5675; 0.6811 0.1566 0.3210; 0.5611 0.1627 0.0671; 0.3658 0.8549 0.8745; 0.3822 0.8580 0.6254; 0.3664 0.8551 0.3754; 0.3848 0.8544 0.1235; 0.4356 0.5913 0.8190; 0.3092 0.5961 0.5774; 0.4296 0.5928 0.3048; 0.3146 0.5878 0.0639; 0.3694 0.3556 0.8766; 0.3794 0.3495 0.6293; 0.3647 0.3519 0.3706; 0.3814 0.3549 0.1245; 0.4339 0.0874 0.8171; 0.3148 0.0880 0.5673; 0.4346 0.0881 0.3180; 0.3154 0.0873 0.0674; 0.1223 0.8879 0.8684; 0.1306 0.8939 0.6237; 0.1152 0.8958 0.3747; 0.1387 0.8858 0.1295; 0.1761 0.6523 0.8218; 0.0595 0.6623 0.5669; 0.1802 0.6585 0.3214; 0.0615 0.6609 0.0676; 0.1131 0.3904 0.8757; 0.1336 0.3961 0.6245; 0.1173 0.3951 0.3762; 0.1317 0.4027 0.1253; 0.1830 0.1578 0.8215; 0.0665 0.1618 0.5683; 0.1842 0.1594 0.3201; 0.0712 0.1714 0.0759"}}, "notes_on_the_results": {"doubts": ["In every method the tetragonal cell has distorted with the cell's own period, and only 34 to 76% of the Hf and Zr that could have eight bonds keep them. That can halve its permittivity.", "The methods disagree widely on the tetragonal phase's mean static permittivity: from 29.2 to 56.5.", "The tetragonal phase's atoms moved further after its cell was relaxed, which leaves a stress of 2.5 GPa in PBEsol."]}, "run_times": ["one phase's search with PET-MAD, and its r²SCAN+rVV10 relaxations in our DFT code, 6 runs (96 atoms): 189 to 1,542 s each on 8 vCPUs (Intel Xeon).", "r²SCAN+rVV10 relaxations and responses to fields and strains, for 3 phases, in our DFT code (96 atoms): 4,859 s on 16 vCPUs (AMD EPYC).", "the phases relaxed again in r²SCAN, in our DFT code, with steps from PET-MAD (96 atoms): 239 s on 8 vCPUs (AMD EPYC).", "r²SCAN relaxations and responses to fields and strains, for 3 phases, in our DFT code (96 atoms): 4,755 s on 16 vCPUs (Intel Xeon).", "the phases relaxed again in PBEsol, in our DFT code, with steps from PET-MAD (96 atoms): 230 s on 8 vCPUs (Intel Xeon).", "PBEsol relaxations and responses to fields and strains, for 3 phases, in our DFT code (96 atoms): 1,525 s on 16 vCPUs (AMD EPYC).", "the phases relaxed again in LDA, in our DFT code, with steps from PET-MAD (96 atoms): 291 s on 8 vCPUs (Intel Xeon).", "LDA relaxations and responses to fields and strains, for 3 phases, in our DFT code (96 atoms): 2,471 s on 16 vCPUs (Intel Xeon).", "HSE06 relaxations and responses to fields and strains, for 3 phases, in our DFT code (96 atoms): 524 s on one H100."]}